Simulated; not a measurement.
{"formula": "MnPSe3", "space_group": "C2/m", "property": "orbital make-up of the electronic states", "method": {"name": "r²SCAN+rVV10, with Löwdin's projections of the states", "program": "our DFT code", "known_error": "In our tests on 61 crystals, our DFT code and VASP agreed within 0.05 eV on a centre and 1 point on a share nine times in ten, but another choice of orbitals often changes a share by 10 to 60% of itself, and typically moves a centre by 0.1 eV, or by 0.3 for an early metal's d and 0.7 for a metal's p."}, "notes": ["Our DFT code projects the states on free atoms' orbitals, made orthogonal by Löwdin's method, and our own script averages over energy, so counts and shares are approximate.", "A shell's centre is the mean energy of the middle 80% of its filled states, over all its element's atoms, and its marks are the means around their 10% and 90% points. Its count includes its share of the bonds, so a formally empty shell has one too.", "Energies are from the valence-band top, and states are counted down to −12 eV, or −17 for P 3p and Se 4p. A shell may have gaps between its marks, so its centre is a mean and needn't be a level. Weight in a distant band can pull a mark far out, and the centre too.", "The shares of the highest filled and the lowest empty state are means over any states that are degenerate with them. Those within 0.3 eV can differ, since a flatter band nearby can outweigh that state.", "The rest of the states lies in shells that aren't named, such as most elements' outer s, or in no orbital, as between the atoms. Most metals' empty p shells aren't projected on, so their neighbours' counts and shares take in part of that weight.", "These states are calculated without spin–orbit coupling, which would split Se 4p.", "The remaining notes are on the crystal's structure and ground state.", "Without a U, the gap in r²SCAN+rVV10 of a compound with moments on an open d shell can be several times too narrow.", "r²SCAN+rVV10 can choose the wrong magnetic order, or give one to a crystal that really has none."], "values": {"filled_shells": {"Mn 3d": {"electrons_per_atom": 5.3, "centre_eV": -2.92, "lower_mark_eV": -3.9, "upper_mark_eV": -1.0}, "P 3p": {"electrons_per_atom": 3.0, "centre_eV": null, "lower_mark_eV": null, "upper_mark_eV": -2.9}, "Se 4p": {"electrons_per_atom": 4.5, "centre_eV": -2.97, "lower_mark_eV": -6.2, "upper_mark_eV": -0.8}}, "shares_within_0.3_eV_of_the_valence_band_top_percent": {"Se 4p": 69, "Mn 3d": 25, "P 3p": 2, "the rest": 4}, "shares_within_0.3_eV_of_the_conduction_band_bottom_percent": {"Mn 3d": 38, "Se 4p": 29, "P 3p": 12, "the rest": 20}, "shares_of_the_highest_filled_state_percent": {"Se 4p": 67, "Mn 3d": 24, "P 3p": 6, "the rest": 3}, "shares_of_the_lowest_empty_state_percent": {"Mn 3d": 35, "Se 4p": 30, "P 3p": 13, "the rest": 22}}, "structure": {"cell": {"a": 6.347, "b": 11.002, "c": 7.074, "beta": 107.01}, "sites": [["Mn", "4g", 0, 0.1673, 0], ["P", "4i", 0.4463, 0, 0.8356], ["Se", "4i", 0.2483, 0, 0.2501], ["Se", "8j", 0.2483, 0.3336, 0.2515]], "relaxed_in": "r²SCAN+rVV10", "starting_structure": "a calculated one from the Open Quantum Materials Database"}, "ground_state": {"method": "r²SCAN+rVV10", "program": "our DFT code", "energy_above_hull_meV_per_atom": 0, "magnetic_order": "antiferromagnetic"}, "notes_on_the_results": {"notes": ["Part of P 3p lies far down, among the s bands, which pull its lower mark down to −13.6 eV, and can pull its centre too, which comes out at −6.96 eV, so neither is given as a value."]}, "run_times": {"this_property": ["Our DFT code, r²SCAN+rVV10 single point with density of states (10 atoms, 100 k-points, 968-point k-mesh for the density of states, spin-polarised): 1.9 min on 16 vCPUs (AMD EPYC)."]}}